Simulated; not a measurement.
{"formula": "CsEuBr3", "space_group": "Pnma", "property": "electric field gradients and quadrupole couplings", "method": {"name": "r²SCAN+rVV10", "program": "dft", "known_error": "In our tests on 74 crystals, none a known magnet or with a U, 83 quadrupole couplings lay typically 10% from the measured ones, but small ones can be far off, and in four salts with nearly degenerate d orbitals Fe's Mössbauer splittings were mostly 1.6 to 3 times too large."}, "notes": ["The gradients are for atoms at rest. Vzz is the tensor's principal value of largest size. A coupling is the size of eQVzz/h, for the isotope's tabulated quadrupole moment Q (Stone, IAEA, INDC(NDS)-0833, 2021). A site's number counts its element's sites in the structure's order.", "Spin–orbit coupling is left out, which can move the gradients at and beside Eu. In our tests it moved some heavy elements' by next to nothing, and Bi's in Bi₂Se₃ by over half.", "We haven't compared a gradient at Eu with measurement, so the known error doesn't cover it.", "The gradients are those of the magnetic state, whose order, uneven filling of the orbitals or slight distortion can give a site a gradient or an asymmetry that the structure's symmetry forbids. Where it makes a site's atoms differ, the largest is given. An NQR line leaves out the hyperfine field of that order, which would split it.", "The remaining notes are on the crystal's structure and ground state.", "r²SCAN can make the volume of a compound of divalent Eu 5% too small.", "r²SCAN puts europium's filled 4f states too high, so the real gap may be much wider than r²SCAN's.", "r²SCAN+rVV10 can choose the wrong magnetic order, or give one to a crystal that really has none."], "caution": "Some of these results are doubtful; see the notes after them.", "values": {"sites": {"Cs": {"Vzz_1e21_V_per_m2": 2.5, "asymmetry": 0.56, "isotope": "133Cs", "quadrupole_coupling_size_MHz": 0.207, "highest_NQR_line_MHz": 0.043}, "Eu": {"Vzz_1e21_V_per_m2": -1.18, "asymmetry": 0.83, "isotope": "151Eu", "quadrupole_coupling_size_MHz": 25.8, "highest_NQR_line_MHz": 7.01}, "Br1": {"Vzz_1e21_V_per_m2": 5.93, "asymmetry": 0.28, "Vzz_axis": "along b (towards a neighbouring Eu)", "isotope": "79Br", "quadrupole_coupling_size_MHz": 44.3, "highest_NQR_line_MHz": 22.4}, "Br2": {"Vzz_1e21_V_per_m2": 5.87, "asymmetry": 0.34, "Vzz_axis": "towards a neighbouring Eu", "isotope": "79Br", "quadrupole_coupling_size_MHz": 43.8, "highest_NQR_line_MHz": 22.3}}}, "structure": {"cell": {"a": 8.345, "b": 11.693, "c": 8.01}, "sites": [["Cs", "4c", 0.0612, 0.25, 0.4818], ["Eu", "4a", 0, 0, 0], ["Br", "4c", 0.4924, 0.25, 0.5681], ["Br", "8d", 0.1998, 0.5352, 0.6959]], "relaxed_in": "r²SCAN+rVV10", "starting_structure": "a measured one from the Crystallography Open Database"}, "ground_state": {"method": "r²SCAN+rVV10", "program": "dft", "energy_above_hull_meV_per_atom": 19, "magnetic_order": "ferromagnetic", "kind_of_order_is_decided_in_this_method": false}, "notes_on_the_results": {"notes": ["By Löwdin's projections, Br1's p orbital along the axis of Vzz holds 1.77 electrons, and the two across it 1.83 each on average; Br2's p orbital along the axis of Vzz holds 1.77 electrons, and the two across it 1.83 each on average. These counts move charge from anions to cations, so they compare only between sites with like neighbours, and to about 0.03 electron. In our tests an imbalance of under 0.2 electron followed the gradient poorly.", "Where the asymmetry is near 1, Vzz's sign and axis say little.", "The remaining notes are on the crystal's structure and ground state.", "The magnetic order is undecided, since the lowest states are too close to rank with confidence.", "The gap depends on the order: in r²SCAN+rVV10 and on the same k-points, another state, with opposed spins and no net moment, has a gap that is 0.08 eV wider."]}, "run_times": {"this_property": ["r²SCAN+rVV10 single point with electric field gradients (20 atoms, 64 k-points, spin-polarised): 52 s on 16 vCPUs (AMD EPYC).", "r²SCAN+rVV10 single point (20 atoms, 64 k-points, spin-polarised): 78 s on 16 vCPUs (AMD EPYC).", "Together these used 35 vCPU-minutes."]}}